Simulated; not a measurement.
{"step": "Ru(tmm)(CO)3* → Ru(CH2C(CH)CH2)(CO)3* + H*", "covered_by": "NH*, 6 in the cell, or 3.8 a nm²", "abbreviations": {"tmm": "trimethylenemethane, C4H6"}, "face": "Ru(0001)", "about": "Part of a network of reactions for the thermal atomic layer deposition of Ru on itself. The slab was cut from the crystal at rev-vdW-DF2's lattice (a = 2.711, c = 4.276 Å), and is 6.4 Å thick, with its lowest 50% of atoms held. In rev-vdW-DF2's tests of this slab with Cl, CO and an adatom, a finer k-mesh than the energies' moved an energy of adsorption by up to 0.01 eV (0.5%), a wider cell (where the site was the same) by 0.01 eV (0.6%), and more held layers by 0.07 eV (3.3%), where the percentages are of those energies' mean size.", "method": "Plane-wave PAW DFT in our DFT code. rev-vdW-DF2 made the structures and vibrations, from starts that learned potentials proposed, and r²SCAN+rVV10, optB88-vdW and RPBE are single points on those structures. optB88-vdW is close kin to rev-vdW-DF2, so their agreement shows little. RPBE has no dispersion, so it binds large fragments too weakly, to the slab and to each other. A star marks what is adsorbed. Energies are electronic, with no zero-point energy unless they say so. PET-MAD ran with D3 dispersion. The slab is Ru100, with its lowest 50 atoms held, in a cell of 1.59 nm² by 25 Å, with a dipole correction. Its k-mesh is 2×2 shifted for structures and 3×3 shifted for energies, which are extrapolated from a Gaussian smearing of 0.2 eV. Each energy had a search for lower electronic states. rev-vdW-DF2's also tested for a magnet, and the other methods have spin only where it found one. In a bond or a structure the slab's atoms are marked (s) and the layer's (l), and z is from the slab's highest atom under the layer alone. Atoms count as bonded within 1.22 times the sum of their covalent radii plus 0.1 Å, and hollows of different stacking aren't told apart. Wavenumbers are with the slab held still, so by the reduced mass the stretch of a bond to one of its atoms is too low, by up to about half where that atom is much the lighter. The layer is held still too, so the stretch of a heavy atom's bond to one of its light atoms can be several times too low. The layer's copies are spectators, and whatever the equation names is added to them. Every structure has that same count, which stay whole on the slab but are arranged anew, and its energy is taken against the layer alone, as its own search arranged it, which needn't be the lowest way. What is added can squeeze the spectators into the rest of a small cell, which can cost more than on a wide face at this coverage. Only a metal atom that is added, bare or in a complex, may bond to spectators, and not if one of its ligands is their like. Any other bond to one counts as another species, and so as another step. Whether such a layer would form, or last at a process's temperature, isn't tested here. Each reactant and product is at its lowest found, in a cell of its own with the whole layer. But Ru(tmm)(CO)3* was sought by landing the free molecule, so a lower form may lie behind a barrier. A path may pass through such a form, and the values still count from the given one.", "the_layer_alone_in_rev-vdW-DF2": {"copies_by_their_bonds": {"N to 3 Ru": 6}}, "search": "The learned potential PET-MAD began 18 scans and 40 guesses with the bonds half made, tried tops in 64 further arrangements of the spectators, and refined the lowest. DFT tried 3 of its lowest paths, and a lower one may exist. Moves between sites, of the spectators too, are taken to be faster than the step.", "known_errors": ["Against 15 barriers of small molecules on Ru, Rh, Ir and NiAl, derived from measurements (three are those of functionals that match molecular beams, one of them RPBE), the mean absolute error was 0.41 eV (46% of the mean size) in rev-vdW-DF2, 0.50 (55%) in r²SCAN+rVV10, 0.35 (39%) in optB88-vdW and 0.16 (18%) in RPBE. On average rev-vdW-DF2 put the 7 from the gas 0.56 eV (77%) too low, the 5 splittings on the surface 0.29 eV (31%) too low and the 3 recombinations 0.28 eV (22%) too high. In rev-vdW-DF2, 29 differences between them of over 0.2 eV (0.87 on average) were 58% off, and 86% had the right sign. So rev-vdW-DF2 missed our pass mark (0.2 eV and 25%, with differences under 50% off and 85% right in sign). RPBE met it. Trends between faces are barely tested. No measured case had a halogen, a precursor or a large ligand, or was on Mo or a silicide.", "In all 26 whole reactions that were checked against tabulated enthalpies (of metal halides, carbonyls and RuO₄), all four methods put the way from the gaseous precursor to the film too far uphill, by a mean 1.6 to 1.9 eV a molecule (47% to 57% of the mean size). Their spread doesn't show this error, and how it's shared among the steps is unknown.", "That check is of clean faces. Among spectators only two values were checked, water's binding among O on Ru and CO's barrier to burning among O on Rh (with 0.44 of a layer, against the measured 0.5), and the mean absolute error was 0.18 eV (20% of the mean size) in rev-vdW-DF2, 0.33 (37%) in r²SCAN+rVV10, 0.18 (21%) in optB88-vdW and 0.27 (30%) in RPBE. These are too few for a pass.", "A lower arrangement may exist. A fragment that is no step's reactant has seldom had such a start.", "Of 161 random states and tops on covered faces, a search twice as long from another seed found one lower by over 0.1 eV for 29 (18%), by 1.12 eV at most, and only a higher one for 25. It found one for 1 of the 2 that had none.", "In 14 random cases with no spin in the narrower cells, VASP's r²SCAN+rVV10 gave the saddles' heights over their two ends within 0.008 eV of this program's on average (1.0% of their mean size), and 0.04 eV at worst."], "outcome": "The top is a saddle that was converged on DFT's forces, with a negative curvature along its mode. DFT relaxations from its two sides gave the structures before and after it. Those could stop at 0.05 eV/Å, so either may be a shelf and no true minimum.", "top_above_the_reactants_eV": {"covered": {"rev-vdW-DF2": 0.38, "r²SCAN+rVV10": 0.39, "optB88-vdW": 0.47, "RPBE": 0.5, "range": "0.12 eV, 28% of their mean size (0.09 eV without RPBE)"}, "clean": {"rev-vdW-DF2": 0.36, "r²SCAN+rVV10": 0.38, "optB88-vdW": 0.49, "RPBE": 0.59}}, "top_above_the_free_molecule_eV": {"covered": {"rev-vdW-DF2": -2.5, "r²SCAN+rVV10": -3.0, "optB88-vdW": -2.21, "RPBE": 0.14, "range": "3.14 eV, 160% of their mean size (0.79 eV without RPBE)", "signs": "differ, but only by RPBE's"}, "clean": {"rev-vdW-DF2": -3.04, "r²SCAN+rVV10": -3.62, "optB88-vdW": -2.73, "RPBE": -0.48}}, "rise_of_the_top_from_the_clean_face_eV": {"rev-vdW-DF2": 0.54, "r²SCAN+rVV10": 0.61, "optB88-vdW": 0.52, "RPBE": 0.62, "range": "0.10 eV, 17% of their mean size (0.09 eV without RPBE)", "signs": "agree"}, "entrance": "PET-MAD pressed the molecule through the layer onto the slab and lifted it off in several ways, and DFT relaxed only the highest point of the lowest one or two, with the height of its centre held and springs that keep its bonds from stretching far, which can raise it. A point whose layer then moved by over 0.8 Å is passed over, so the easiest way in may be lower. It lay 3.5 Å from the slab, and at -0.38 eV against the free molecule in rev-vdW-DF2. So no clear barrier over the gas was seen, but the potential may hide one further in.", "rates": {"about": "By transition-state theory, at kT/h over the highest in free energy of the top and the two sides, with no tunnelling, diffusion or count of equivalent paths. Where two fragments meet, a constant is per site, and is to be multiplied by both coverages. The adsorbate's atoms vibrate harmonically on a rigid slab, with imaginary modes and those under 50 cm⁻¹ raised to that, which understates the entropy of what is loosely bound. They leave out the layer's own vibrations and the entropy of its arrangements. The products apart have no energy here, so no rise to them is counted.", "°C": [200, 300, 400], "forward": {"rev-vdW-DF2_zero_point_change_to_the_top_eV": -0.15, "rev-vdW-DF2_prefactor_over_the_top_at_300_°C_per_s": "3.6e+12", "log10_rate_constant_per_s": {"rev-vdW-DF2": [10.1, 10.5, 10.9], "r²SCAN+rVV10": [9.9, 10.4, 10.8], "optB88-vdW": [9.0, 9.7, 10.2], "RPBE": [8.8, 9.5, 10.0], "range": [1.3, 1.0, 0.9], "range_without_RPBE": [1.1, 0.8, 0.7]}}, "from_the_gas": {"about": "Of an ideal gas that is trapped at every collision, and then either leaves or takes this step, on 15 sites a nm². It assumes a free way to where the path begins, which may be a ready hole in the layer, so the real chance may be orders of magnitude lower.", "collisions_per_site_and_s_at_10_Pa": [5200.0, 4700.0, 4400.0], "log10_chance_per_collision_if_the_way_in_is_free": {"rev-vdW-DF2": [0.0, 0.0, 0.0], "r²SCAN+rVV10": [0.0, 0.0, 0.0], "optB88-vdW": [0.0, 0.0, 0.0], "RPBE": [-5.8, -5.8, -5.7], "range": [5.8, 5.8, 5.7], "range_without_RPBE": [0.0, 0.0, 0.0]}}}, "in_rev-vdW-DF2": {"apart": {"Ru(tmm)(CO)3*": "Ru to 3 Ru; C to 1 Ru; C to 3 Ru (×2); O to 1 Ru (×2)"}, "along_the_path": {"before": {"eV_against_the_top_on_the_structures_mesh": -0.26, "parting_C2–H4_Å": 1.16, "bonded": "Ru to 3 Ru; C to 2 Ru; H to 1 Ru; C to 1 Ru; C to 3 Ru; O to 1 Ru"}, "top": {"eV_against_the_top_on_the_structures_mesh": 0.0, "parting_C2–H4_Å": 1.57, "bonded": "Ru to 3 Ru; C to 3 Ru (×2); H to 1 Ru (×2); C to 1 Ru; O to 1 Ru"}, "after": {"eV_against_the_top_on_the_structures_mesh": -0.55, "parting_C2–H4_Å": 2.73, "bonded": "Ru to 3 Ru; C to 3 Ru (×2); H to 1 Ru; H to 3 Ru; C to 1 Ru; O to 1 Ru"}}, "at_the_top": {"bonds_to_the_slab_Å": {"Ru1–Ru(s)": [2.68, 2.69, 2.95], "C2–Ru(s)": [2.12, 2.13, 2.35], "H3–Ru(s)": [1.99], "H4–Ru(s)": [1.66], "C14–Ru(s)": [2.02], "C16–Ru(s)": [2.09, 2.09, 2.3], "O17–Ru(s)": [2.25]}, "own_bonds_Å": {"C2–H3": 1.16, "Ru1–C5": 2.17, "C2–C5": 1.49, "Ru1–C6": 2.24, "C5–C6": 1.43, "Ru1–C9": 2.21, "C5–C9": 1.44, "Ru1–C12": 1.88, "C12–O13": 1.16, "Ru1–C14": 2.08, "C14–O15": 1.2, "Ru1–C16": 2.25, "C16–O17": 1.25}, "bader_charge_e": -1.2, "bader_charges_e": {"Ru1": 0.63, "C2": -0.34, "C5": -0.05, "C6": -0.12, "C9": -0.12, "C12": 0.94, "O13": -1.12, "C14": 0.69, "O15": -1.13, "C16": 0.38, "O17": -1.08}, "work_function_eV": {"the_layer_alone": 4.18, "with_it": 4.27}, "wavenumbers_cm-1": "786i 53 58 70 83 103 137 162 193 201 218 251 264 276 347 368 374 399 409 418 433 455 460 466 470 492 514 572 635 765 789 828 865 894 931 950 1002 1228 1277 1317 1376 1427 1440 1697 1847 1964 2310 3025 3034 3114 3127", "to_the_nearest_spectators_Å": ["C16–N(l) 2.87", "H8–N(l) 3.09", "O15–N(l) 3.34"], "structure_Å": "Ru1 0.00 0.00 2.15; C2 -2.93 -0.15 1.48; H3 -3.91 -0.70 1.78; H4 -3.53 1.30 1.52; C5 -2.09 -0.05 2.71; C6 -1.59 1.19 3.20; H7 -1.31 1.27 4.25; H8 -1.86 2.12 2.69; C9 -1.46 -1.20 3.30; H10 -1.68 -2.19 2.88; H11 -1.22 -1.18 4.36; C12 1.11 0.33 3.64; O13 1.84 0.54 4.51; C14 1.08 -1.75 1.86; O15 1.53 -2.62 2.55; C16 0.86 1.94 1.39; O17 0.89 3.02 2.03; Ru(s) -1.71 -1.04 -0.02; Ru(s) 1.04 -1.12 -0.05; Ru(s) -0.41 1.33 -0.16; Ru(s) -3.10 1.28 -0.09; Ru(s) -4.40 -1.06 -0.12; Ru(s) 2.30 1.29 0.03; Ru(s) 0.94 3.66 -0.13; N(l) 3.70 2.21 1.17; N(l) -3.10 4.46 1.11; N(l) -0.40 -4.94 1.12"}}, "doubts": ["Some of these results are doubtful; see the notes after them."], "notes_on_the_results": {"doubts": ["In rev-vdW-DF2 2 of 4 starts of Ru(tmm)(CO)3* didn't stay as they were. The lowest of those became Ru(tmm)(CO)2* + CO*, 0.25 eV below the given state, which may be short-lived.", "In rev-vdW-DF2 1 of 5 starts of Ru(tmm)(CO)3* on the clean face didn't stay as they were. The lowest of those became Ru(tmm)(CO)2* + CO*, 0.20 eV below the given state, which may be short-lived."]}, "run_times": ["a search for a fragment's layers with the learned potential PET-MAD (162 atoms): 2,599 s on 16 vCPUs (AMD EPYC).", "anneals by molecular dynamics, and relaxations with a learned potential, and not DFT (112 atoms): 93 s on one shared H100.", "relaxations with a learned potential, and not DFT (112 atoms): 1 s on one shared H100.", "rev-vdW-DF2 relaxation of a slab in our DFT code, 4 runs (112 atoms): 84 to 139 s each on 16 vCPUs (AMD EPYC).", "rev-vdW-DF2 single point on a slab in our DFT code, with a search for lower electronic states, 4 runs (112 to 129 atoms): 97 to 3,876 s each on 16 vCPUs (AMD EPYC, Intel Xeon).", "a search for a fragment's poses with the learned potential PET-MAD (117 atoms): 906 s on 16 vCPUs (AMD EPYC).", "a search for a step's saddles with the learned potential PET-MAD, 2 runs (117 to 129 atoms): 574 to 846 s each on 16 vCPUs (AMD EPYC, Intel Xeon).", "a search for a fragment's poses among spectators with the learned potential PET-MAD (129 atoms): 1,040 s on 16 vCPUs (AMD EPYC).", "rev-vdW-DF2 search for a saddle and its ends in our DFT code, with the learned potential PET-MAD choosing the steps (129 atoms): 6,340 s on 16 vCPUs (Intel Xeon).", "r²SCAN+rVV10 single point on a slab in our DFT code, with a search for lower electronic states, 2 runs (112 to 129 atoms): 444 to 530 s each on 16 vCPUs (AMD EPYC, Intel Xeon).", "optB88-vdW single point on a slab in our DFT code, with a search for lower electronic states, 2 runs (112 to 129 atoms): 140 to 148 s each on 16 vCPUs (AMD EPYC).", "RPBE single point on a slab in our DFT code, with a search for lower electronic states, 2 runs (112 to 129 atoms): 122 to 262 s each on 16 vCPUs (AMD EPYC).", "rev-vdW-DF2 force constants of an adsorbate by finite differences in our DFT code, 3 runs (129 atoms): 1,267 to 5,159 s each on 16 vCPUs (AMD EPYC, Intel Xeon)."]}